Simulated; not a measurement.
{"formula": "Y3RhIr2", "space_group": "P4/mmm", "property": "a calculation that gave no result", "of": {"calculation": "the spins' linear response", "settings": {"transition": "Curie", "functional": "r2SCAN"}}, "method": {"name": "the spins' linear response, for the crystal as relaxed in r²SCAN", "program": "dft"}, "caution": "The crystal's structure or ground state is in some doubt; see the notes after the results.", "structure": {"cell": {"a": 3.423, "c": 10.211}, "sites": [["Y", "1a", 0, 0, 0], ["Y", "2g", 0, 0, 0.3326], ["Rh", "1d", 0.5, 0.5, 0.5], ["Ir", "2h", 0.5, 0.5, 0.1683]], "relaxed_in": "r²SCAN", "starting_structure": "a calculated one from the Alexandria database"}, "ground_state": {"method": "r²SCAN", "program": "dft", "energy_above_hull_meV_per_atom": 11, "magnetic_order": "ferromagnetic", "kind_of_order_is_decided_in_this_method": false}, "notes_on_the_results": {"notes": ["The calculation in r²SCAN gave no ordering temperature. The response couldn't be completed, as happens where a moment dies on the finer mesh or the state is unstable, so there are no values.", "The remaining notes are on the crystal's structure and ground state.", "The magnetic order is undecided, since the lowest states are too close to rank with confidence. DFT often gives a metal weak moments that the real one lacks, so this one's may not be real."]}, "run_times": {"this_calculation": ["r²SCAN single point (6 atoms, 128 k-points, spin-polarised, light settings): 10 s on 4 vCPUs (Intel Xeon).", "r²SCAN single point with exchange couplings, stopped by an error (6 atoms, 1,125 k-points, spin-polarised): 33 s on 16 vCPUs (Intel Xeon).", "Together these used 9.5 vCPU-minutes."]}}